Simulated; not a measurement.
{"formula": "IrZn2", "space_group": "Pnma", "property": "relaxed structure and formation energy", "method": {"name": "r²SCAN", "program": "our DFT code", "known_error": "On alloys and other crystals with few anions or none in our tests, it missed measured formation enthalpies by 0.05 eV per atom and volumes by 1.5% on average. Its competing phases and elements may have used any of our builds. Put on one zero, their energies agreed within 0.13 meV per atom in nine of ten, but about one magnetic run in fifty ended in another state."}, "notes": ["A learned potential took the relaxation's first steps, and DFT finished it. No distortion of lower symmetry was looked for, except any that an order of spins or orbitals brings, so the crystal may be unstable against one.", "The values with spin–orbit coupling rest on a further run, with no atom moved. All the others leave it out. In our tests on six compounds, our DFT code and VASP differed by 0.01 eV per atom on average in the coupling's effect on the formation energy.", "The hull is built from a list of measured and predicted phases of these elements, in the same method. Most of those were relaxed by a learned potential and then loosely by DFT, which in a few left the potential's cell as it was.", "In our tests the cohesive energies of 22 transition metals missed by 0.4 eV per atom on average, and a compound carries its elements' errors in proportion.", "The states at the Fermi level are averaged over about 0.1 eV.", "A label such as Zn1 counts that element's sites, in the structure's order.", "The formation energy is relative to fcc Ir and hcp Zn."], "values": {"formation_energy_eV_per_atom": -0.26, "energy_above_hull_meV_per_atom": 36, "cohesive_energy_eV_per_atom": 3.62, "band_gap_eV": 0.0, "states_at_fermi_level_per_eV_per_atom": 0.3, "unenhanced_sommerfeld_coefficient_mJ_per_K2_per_mol_of_atoms": 0.7, "density_g_per_cm3": 13.09, "volume_Å3_per_atom": 13.66, "magnetic_order": "none", "formation_energy_with_spin_orbit_eV_per_atom": -0.243, "band_gap_with_spin_orbit_eV": 0.0, "states_at_fermi_level_with_spin_orbit_per_eV_per_atom": 0.31, "dimensions_of_bonding": 3, "is_polar": false, "nearest_neighbours_Å": {"Ir–Zn": 2.59, "Zn–Zn": 2.61}, "neighbours": {"Ir": "10 Zn at 2.59 to 2.69 Å", "Zn1": "5 Ir (2 at 2.59, 2 at 2.63 and 1 at 2.69 Å) and 7 Zn (5 at 2.63 to 2.66 and 2 at 3.08 Å)", "Zn2": "7 Zn (5 at 2.61 to 2.66 and 2 at 3.08 Å) and 5 Ir at 2.61 to 2.67 Å"}, "shortest_distances_of_other_pairs_Å": {"Ir–Ir": 3.13}, "lowest_mixture_of_other_formulas": [{"formula": "Ir4Zn9", "space_group": "I4/mmm", "share_of_atoms": 0.867, "formation_energy_eV_per_atom": -0.305, "structure_is_from": "our own calculations"}, {"formula": "IrZn", "space_group": "C2/m", "share_of_atoms": 0.133, "formation_energy_eV_per_atom": -0.24, "structure_is_from": "OQMD"}], "energy_above_that_mixture_meV_per_atom": 36}, "measured": ["Measured on IrZn2 (phase not stated): band gap 0 eV (a metal, no gap)."], "structure": {"cell": {"a": 5.151, "b": 4, "c": 7.955}, "sites": [["Ir", "4c", 0.1409, 0.25, 0.1205], ["Zn", "4c", 0.1404, 0.25, 0.7826], ["Zn", "4c", 0.1419, 0.25, 0.4486]], "relaxed_in": "r²SCAN", "before_relaxation": {"source": "a calculated one from the Alexandria database", "space_group": "Pnma", "cell": {"a": 5.227, "b": 4.045, "c": 8.041}, "sites": [["Ir", "4c", 0.1415, 0.25, 0.1198], ["Zn", "4c", 0.1395, 0.25, 0.7819], ["Zn", "4c", 0.1419, 0.25, 0.4477]]}}, "notes_on_the_results": {"notes": ["Another structure of this formula, one from OQMD in space group Cmcm, lies 30 meV per atom below the crystal. That structure has a formation energy of −0.290 eV per atom and 13.6 Å³ per atom, and is listed with 6 atoms in its primitive cell. On its own mesh of k-points, that structure's gap is zero in r²SCAN.", "No lower state came from starting with parallel spins.", "Its electrons could fill whole bands, but these overlap the next by at least 1.44 eV."]}, "run_times": {"relaxation_and_ground_state": ["The learned potential PET-MAD, first guess at the structure, which DFT may not use (12 atoms): 11 s on 4 vCPUs (AMD EPYC).", "Our DFT code, r²SCAN single point, 5 runs (12 atoms): from 11 s (210 k-points, light settings) to 38 s (210 k-points, spin-polarised, light settings) on 4 vCPUs (Intel Xeon), summing to 1.7 min.", "Our DFT code, r²SCAN relaxation, 2 runs (12 atoms): 8 s (240 k-points, 6 steps) and 25 s (504 k-points, 4 steps) on 16 vCPUs.", "Our DFT code, r²SCAN single point with band energies (12 atoms, 280 k-points, bands at 250 k-points): 13 s on 16 vCPUs (Intel Xeon).", "Our DFT code, r²SCAN single point with density of states (12 atoms, 108 k-points, 864-point k-mesh for the density of states): 9 s on 16 vCPUs (AMD EPYC).", "Our DFT code, r²SCAN+SOC single point with density of states (12 atoms, 108 k-points, 864-point k-mesh for the density of states): 19 s on 16 vCPUs (AMD EPYC).", "Together these used 27 vCPU-minutes."]}}